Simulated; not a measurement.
{"formula": "BaEuCu2Se2F2", "space_group": "P4mm", "property": "relaxed structure and formation energy", "method": {"name": "r²SCAN", "program": "dft", "known_error": "On compounds other than oxides and halides in our tests, it missed measured formation enthalpies by 0.06 eV per atom and volumes by 1.6% on average. Its competing phases and elements may have used any of our builds. Put on one zero, their energies agreed within 0.13 meV per atom in nine of ten, but about one magnetic run in fifty ended in another state."}, "notes": ["A learned potential took the relaxation's first steps, and DFT finished it. No distortion of lower symmetry was looked for, except any that an order of spins or orbitals brings, so the crystal may be unstable against one.", "The hull is built from a list of measured and predicted phases of these elements, in the same method. Most of those were relaxed by a learned potential and then loosely by DFT, which in a few left the potential's cell as it was.", "In our tests the cohesive energies of 22 transition metals missed by 0.4 eV per atom on average, and a compound carries its elements' errors in proportion.", "A label such as Se1 counts that element's sites, in the structure's order.", "Our list of phases has no other structure of this formula, so none was compared.", "r²SCAN can make the volume of a compound of divalent Eu 5% too small.", "r²SCAN can choose the wrong magnetic order, or give one to a crystal that really has none."], "caution": "Some of these results are doubtful; see the notes after them.", "structure": {"cell": {"a": 4.117, "c": 8.992}, "sites": [["Ba", "1a", 0, 0, 0], ["Eu", "1b", 0.5, 0.5, 0.3376], ["Cu", "2c", 0.5, 0, 0.655], ["Se", "1a", 0, 0, 0.4964], ["Se", "1b", 0.5, 0.5, 0.8181], ["F", "2c", 0.5, 0, 0.1816]], "relaxed_in": "r²SCAN", "before_relaxation": {"source": "a calculated one from the Open Quantum Materials Database", "space_group": "P4mm", "cell": {"a": 4.081, "c": 8.83}, "sites": [["Ba", "1a", 0, 0, 0], ["Eu", "1b", 0.5, 0.5, 0.331], ["Cu", "2c", 0.5, 0, 0.653], ["Se", "1a", 0, 0, 0.4941], ["Se", "1b", 0.5, 0.5, 0.824], ["F", "2c", 0.5, 0, 0.1921]]}}, "values": {"formation_energy_eV_per_atom": -2.219, "energy_above_hull_meV_per_atom": 30, "cohesive_energy_eV_per_atom": 4.57, "band_gap_eV": 0.42, "gap_is_direct": false, "least_direct_gap_eV": 0.49, "density_g_per_cm3": 6.67, "volume_Å3_per_atom": 19.05, "magnetic_order": "ferromagnetic", "kind_of_order_is_decided_in_this_method": false, "net_moment_μB_per_formula_unit": 7.0, "dimensions_of_bonding": 3, "is_polar": true, "nearest_neighbours_Å": {"Eu–F": 2.49, "Cu–Se": 2.5, "Ba–F": 2.63}, "neighbours": {"Ba": "4 F at 2.63 Å and 4 Se at 3.34 Å [BaF₄Se₄ square antiprism]", "Eu": "4 F at 2.49 Å and 4 Se at 3.24 Å", "Cu": "4 Se (2 at 2.50 and 2 at 2.53 Å) and 4 Cu at 2.91 Å [CuSe₄ tetrahedron]", "Se1": "4 Cu at 2.50 Å and 4 Eu at 3.24 Å", "Se2": "4 Cu at 2.53 Å and 4 Ba at 3.34 Å", "F": "2 Eu at 2.49 Å and 2 Ba at 2.63 Å"}, "shortest_distances_of_other_pairs_Å": {"Eu–Cu": 3.52, "Ba–Cu": 3.72}, "lowest_mixture_of_other_formulas": [{"formula": "BaEuCuSe3", "space_group": "Pnma", "share_of_atoms": 0.309, "formation_energy_eV_per_atom": -1.685, "structure_is_by_analogy": true}, {"formula": "BaCuSeF", "space_group": "P4/nmm", "share_of_atoms": 0.294, "formation_energy_eV_per_atom": -2.252, "structure_is_from": "the Materials Project"}, {"formula": "Eu5F12", "space_group": "I4/m", "share_of_atoms": 0.25, "formation_energy_eV_per_atom": -4.224, "structure_is_from": "our own calculations"}, {"formula": "Cu", "share_of_atoms": 0.092}, {"formula": "Cu3Se2", "space_group": "P-42_1m", "share_of_atoms": 0.055, "formation_energy_eV_per_atom": -0.191, "structure_is_from": "the Materials Project"}], "energy_above_that_mixture_meV_per_atom": 30}, "notes_on_the_results": {"notes": ["Through its 4 Se and 4 F, Ba shares faces with 4 Ba, edges with 4 Eu and 4 Cu, and corners with 4 Ba and 8 Cu. Through its 4 Se and 4 F, Eu shares faces with 4 Eu, edges with 4 Ba and 4 Cu, and corners with 4 Eu and 8 Cu. Through its 4 Se, Cu shares edges with 2 Ba, 2 Eu and 4 Cu, and corners with 4 Ba, 4 Eu and 4 Cu (Cu–Se–Cu 109 to 111°).", "The formation energy is relative to bcc Ba, distorted bcc Eu (antiferromagnetic in r²SCAN), fcc Cu, trigonal Se and F₂ molecules.", "The magnetic order is undecided, since the lowest states are too close to rank with confidence.", "The gap depends on the order: in r²SCAN and on the same k-points, another state, with opposed spins and no net moment, has a gap that is 0.15 eV wider.", "The band gap is indirect, from A to Γ. Both edges of the gap belong to the majority spin. The least direct gap within one spin lies at Γ. r²SCAN puts europium's filled 4f states too high, so the real gap may be much wider than r²SCAN's."]}, "run_times": {"relaxation_and_ground_state": ["The learned potential PET-OMat, first guess at the structure, which DFT may not use (8 atoms): 8 s on 4 vCPUs (AMD EPYC).", "r²SCAN single point, 12 runs (spin-polarised): from 16 s (8 atoms, 64 k-points) to 93 s (16 atoms, 150 k-points) on 4 vCPUs (Intel Xeon), summing to 9.6 min.", "r²SCAN relaxation (8 atoms, 128 k-points, spin-polarised, 5 steps): 41 s on 4 vCPUs (Intel Xeon).", "r²SCAN single point with band energies (8 atoms, 300 k-points, bands at 103 k-points, spin-polarised): 28 s on 16 vCPUs (Intel Xeon).", "r²SCAN single point with band energies (8 atoms, 300 k-points, bands at 20 k-points, spin-polarised): 62 s on 4 vCPUs (Intel Xeon).", "Together these used 53 vCPU-minutes."]}}